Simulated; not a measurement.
{"step": "SiHN(CH3)2* → SiN(CH3)2* + H*", "face": "hexagonal MoSi₂(10-11)", "about": "Part of a network of reactions for the thermal atomic layer deposition of MoSi2 on itself. The slab was cut from the crystal at rev-vdW-DF2's lattice (a = 4.612, c = 6.600 Å), and is 6.8 Å thick, with its lowest 45% of atoms held and Si outermost. In rev-vdW-DF2 it had the lowest surface energy, by only 0.7%, of 24 endings of 6 low-index faces that aren't polar, each in its smallest cell, at chemical potentials midway between those of the film's equilibria with its two neighbouring solids. In rev-vdW-DF2's tests of this slab with Cl, CO and an adatom, a finer k-mesh than the energies' moved an energy of adsorption by up to 0.02 eV (1.5%), a wider cell (where the site was the same) by 0.02 eV (1.3%), and more held layers by 0.03 eV (2.0%), where the percentages are of those energies' mean size. The solid MoSi2 of a cycle's reactions is the usual form, against which this one's static energy is +0.028 eV an atom in rev-vdW-DF2. The film is taken to be this form of the crystal, though it may grow in another, or be amorphous.", "method": "Plane-wave PAW DFT in our DFT code. rev-vdW-DF2 made the structures and vibrations, from starts that learned potentials proposed, and r²SCAN+rVV10, optB88-vdW and RPBE are single points on those structures. optB88-vdW is close kin to rev-vdW-DF2, so their agreement shows little, and RPBE has no dispersion, so it binds large fragments too weakly. A star marks what is adsorbed. Each fragment is alone in its cell on a clean face, where a film that grows is crowded and rough. Energies are electronic, with no zero-point energy unless they say so. The slab is Mo18Si42, with its lowest 27 atoms held, in a cell of 1.07 nm² by 25 Å, with a dipole correction. Its k-mesh is 2×2 shifted for structures and 3×3 for energies, which are extrapolated from a Gaussian smearing of 0.2 eV. Each energy had a search for lower electronic states. rev-vdW-DF2's also tested for a magnet, and the other methods have spin only where it found one. Wavenumbers are with the slab held still, so by the reduced mass the stretch of a bond to one of its atoms is too low, by up to about half where that atom is much the lighter. Reactants and products are each at their lowest found, and apart, from runs that aren't among those timed here. Atoms count as bonded within 1.22 times the sum of their covalent radii plus 0.1 Å, and hollows of different stacking aren't told apart.", "search": "The learned potential PET-MAD began 18 scans and 40 guesses with the bonds half made, and refined the lowest, which it also tried at 24 other places. Another learned potential climbed from 32 copies of the lowest tops. DFT tried 4 of the lowest paths, and a lower one may exist. Moves between sites and conformers are taken to be faster than the step. One calculator jumped between all these structures, which is the likely cause of any warning on its trajectory's energy.", "known_errors": ["Against 15 barriers of small molecules on Ru, Rh, Ir and NiAl, derived from measurements (three are those of functionals that match molecular beams, one of them RPBE), the mean absolute error was 0.41 eV (46% of the mean size) in rev-vdW-DF2, 0.50 (55%) in r²SCAN+rVV10, 0.35 (39%) in optB88-vdW and 0.16 (18%) in RPBE. On average rev-vdW-DF2 put the 7 from the gas 0.56 eV (77%) too low, the 5 splittings on the surface 0.29 eV (31%) too low and the 3 recombinations 0.28 eV (22%) too high. In rev-vdW-DF2, 29 differences between them of over 0.2 eV (0.87 on average) were 58% off, and 86% had the right sign. So rev-vdW-DF2 missed our pass mark (0.2 eV and 25%, with differences under 50% off and 85% right in sign). RPBE met it. Trends between faces are barely tested. No measured case had a halogen, a precursor or a large ligand, or was on Mo or a silicide.", "A random 162 steps were searched again on PET-MAD alone, about three times as hard and from another seed. In rev-vdW-DF2 its top was over 0.1 eV lower (about 14% of a typical barrier) in 24, and that much higher in 11. Only 10 of the lower ones were converged saddles that lead to the products, and those were at most 0.5 eV lower.", "As a test of the program alone, VASP made r²SCAN+rVV10 single points on the same structures for 1099 steps of smaller fragments without spin. Its barriers differed from our DFT code's by a mean 0.004 eV (0.6% of their mean size), and by at most 0.03."], "outcome": "The top is a saddle that was converged on DFT's forces, with a negative curvature along its mode. DFT relaxations from its two sides gave the structures before and after it. Those could stop at 0.05 eV/Å, so either may be a shelf and no true minimum.", "top_above_the_reactants_eV": {"rev-vdW-DF2": 0.87, "r²SCAN+rVV10": 0.99, "optB88-vdW": 0.91, "RPBE": 0.85, "range": "0.14 eV, 15% of their mean size (0.12 eV without RPBE)"}, "reaction_energy_eV": {"rev-vdW-DF2": -0.24, "r²SCAN+rVV10": -0.34, "optB88-vdW": -0.25, "RPBE": -0.51, "range": "0.27 eV, 81% of their mean size (0.10 eV without RPBE)", "signs": "agree"}, "rates": {"about": "By transition-state theory, at kT/h over the highest in free energy of the top and the two sides, with no tunnelling, diffusion or count of equivalent paths. Where two fragments meet, a constant is per site, and is to be multiplied by both coverages. The adsorbate's atoms vibrate harmonically on a rigid slab, with imaginary modes and those under 50 cm⁻¹ raised to that, which understates the entropy of what is loosely bound.", "°C": [200, 300, 400], "forward": {"rev-vdW-DF2_zero_point_change_to_the_top_eV": -0.1, "rev-vdW-DF2_prefactor_over_the_top_at_300_°C_per_s": "1.9e+13", "log10_rate_constant_per_s": {"rev-vdW-DF2": [5.0, 6.5, 7.6], "r²SCAN+rVV10": [3.7, 5.5, 6.7], "optB88-vdW": [4.6, 6.2, 7.3], "RPBE": [5.2, 6.7, 7.7], "range": [1.5, 1.2, 1.0], "range_without_RPBE": [1.3, 1.0, 0.9]}}, "backward": {"rev-vdW-DF2_zero_point_change_to_the_top_eV": -0.05, "rev-vdW-DF2_prefactor_over_the_top_at_300_°C_per_s": "1.0e+12", "log10_rate_constant_per_s": {"rev-vdW-DF2": [0.7, 2.7, 4.1], "r²SCAN+rVV10": [-1.6, 0.8, 2.5], "optB88-vdW": [0.2, 2.3, 3.8], "RPBE": [-1.9, 0.5, 2.3], "range": [2.6, 2.2, 1.8], "range_without_RPBE": [2.3, 1.9, 1.6]}}}, "in_rev-vdW-DF2": {"apart": {"SiHN(CH3)2*": "N to 1 Si; Si to 2 Mo and 3 Si", "SiN(CH3)2*": "Si to 2 Mo and 3 Si", "H*": "H to 1 Mo and 1 Si"}, "along_the_path": {"before": {"eV_against_the_top_on_the_structures_mesh": -0.87, "parting_Si10–H11_Å": 1.5, "bonded": "N to 1 Si; Si to 2 Mo and 3 Si"}, "top": {"eV_against_the_top_on_the_structures_mesh": 0.0, "parting_Si10–H11_Å": 1.92, "bonded": "N to 1 Si; Si to 2 Mo and 3 Si; H to 1 Si"}, "after": {"eV_against_the_top_on_the_structures_mesh": -0.33, "parting_Si10–H11_Å": 3.12, "bonded": "N to 1 Si; Si to 2 Mo and 4 Si; H to 1 Si"}}, "at_the_top": {"bonds_to_the_slab_Å": {"N5–Si(s)": [1.97], "Si10–Mo(s)": [2.56, 2.57], "Si10–Si(s)": [2.59, 2.74, 2.78], "H11–Si(s)": [1.67]}, "own_bonds_Å": {"C1–N5": 1.48, "N5–C6": 1.49, "N5–Si10": 2.05}, "bader_charge_e": -0.72, "bader_charges_e": {"C1": 0.28, "N5": -1.42, "C6": 0.27, "Si10": 0.53}, "work_function_eV": {"clean": 5.07, "with_it": 4.25}, "d_band_centre_of_the_bonded_atoms_when_clean_eV": -0.19, "largest_move_of_a_slab_atom_Å": 0.22, "wavenumbers_cm-1": "695i 87 131 158 191 217 234 247 283 320 329 395 487 704 856 992 1065 1083 1127 1181 1345 1374 1402 1412 1418 1436 1440 2920 2924 2988 2990 3016 3021", "structure_Å": "C1 0.00 0.00 2.33; H2 -0.18 -1.00 2.75; H3 -0.90 0.31 1.78; H4 0.20 0.70 3.15; N5 1.18 -0.05 1.42; C6 2.29 -0.65 2.21; H7 2.46 -0.05 3.11; H8 3.21 -0.68 1.62; H9 2.02 -1.68 2.50; Si10 1.99 1.61 0.54; H11 3.59 2.48 1.14; Si(s) 0.84 -0.68 -0.41; Mo(s) 2.97 0.62 -1.61; Mo(s) 1.53 3.45 -1.20; Si(s) 4.04 2.88 -0.41; Si(s) -0.68 2.11 -0.06"}}, "run_times": ["a search for a fragment's poses with the learned potential PET-MAD (71 atoms): 404 s on 16 vCPUs (AMD EPYC).", "a search for a step's saddles with the learned potential PET-MAD (71 atoms): 1,209 s on 16 vCPUs (AMD EPYC).", "rev-vdW-DF2 search for a saddle and its ends in our DFT code, with the learned potential PET-MAD choosing the steps, 2 runs (71 atoms): 473 to 963 s each on 16 vCPUs (Intel Xeon).", "rev-vdW-DF2 relaxation of a slab in our DFT code (60 atoms): 35 s on 16 vCPUs (Intel Xeon).", "rev-vdW-DF2 single point on a slab in our DFT code, with a search for lower electronic states, 3 runs (60 to 71 atoms): 21 to 481 s each on 16 vCPUs (AMD EPYC, Intel Xeon).", "r²SCAN+rVV10 single point on a slab in our DFT code, with a search for lower electronic states, 2 runs (60 to 71 atoms): 94 to 174 s each on 16 vCPUs (Intel Xeon).", "optB88-vdW single point on a slab in our DFT code, with a search for lower electronic states, 2 runs (60 to 71 atoms): 38 to 43 s each on 16 vCPUs (Intel Xeon).", "RPBE single point on a slab in our DFT code, with a search for lower electronic states, 2 runs (60 to 71 atoms): 33 to 76 s each on 16 vCPUs (Intel Xeon).", "searches for saddles and their ends with a learned potential, and not DFT (71 atoms): 53 s on one shared H100.", "rev-vdW-DF2 force constants of an adsorbate by finite differences in our DFT code, 2 runs (71 atoms): 373 to 423 s each on 16 vCPUs (AMD EPYC)."]}